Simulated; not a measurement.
{"material": "P4/mmm Ba₂Nb₅O₉(001) on R32 Ni₃Se₂(10-11)", "family": "joints between two conductors", "design": {"substrate": "Ni3Se2", "film": "Ba2Nb5O9", "fit": 1}, "method": "One abrupt interface between two stoichiometric slabs in vacuum, at 0 K, with the film strained to the substrate. Indices are on the axes of each space group's standard setting. Each crystal was relaxed beforehand in r²SCAN+rVV10 in VASP. The learned potential PET-MAD ranked its faces and endings, and with D3 chose the arrangement, and but for magnetic metals and some other magnets set the film's thinning and inner displacements and each slab's far face, which DFT holds as they are. r²SCAN+rVV10 in our DFT code (PAW, 480 eV, dipole correction) relaxed up to 6 Å on each side of the interface, and the same atoms of each slab alone, for up to three pairs of endings. The values are those of the pair with the highest work of separation less the cost of its two cuts, which is the potential's less what the bare slabs gain in DFT.", "check_against_measurements": {"summary": "The works were compared with published values for 30 pairs. The 6 pairs of solid elements, whose values rest on estimated surface energies, were 0.27 J/m² off (root mean square), but the 24 of a metal on a carbide, nitride or boride, mostly measured as liquid drops and then raised by 28% (the median by which the solid metals' calculated surface energies exceed their liquids' measured surface tensions), were 1.3 J/m² too high on average, and their differences hardly beat predicting none (1.15 against 1.26 J/m²). The work functions of 41 faces, nearly all of elements, were 0.31 eV off, and 0.11 eV too low on average. Works between other compounds, and the distance, are unchecked. About a fifth of the library was added after this comparison: most of its magnets, ordered alloys and semimetals, every crystal of over 24 atoms, and those with Pr, Nd or a noble gas.", "properties": {"work of separation": {"bar": "missed, with an error in a change of 1.18 J/m², against a bar of 0.45 and 1.44 for predicting no change", "least_change_taken_as_resolved": "1.45 J/m²"}, "contact potential": {"bar": "missed, with an error in a change of 0.41 eV, against a bar of 0.30 and 0.82 for predicting no change", "least_change_taken_as_resolved": "0.45 eV"}}}, "warnings": ["Nothing tests how far the two crystals would react in time, or whether this interface could be grown. Other faces, endings or oxygen contents can give very different values."], "substrate": {"formula": "Ni3Se2", "space_group": "R32", "lattice_lengths_A": [5.96, 5.96, 7.173], "face": "(10-11)", "cells_in_the_ending": 1, "outer_planes_before_relaxing": "NiSe, Ni at 1.1 Å, NiSe at 2.1 Å", "on_the_relaxed_bare_face": "each element's outermost atom lies at a depth of 0.0 Å for Se and 0.3 Å for Ni", "bare_work_function_eV": 4.63}, "film": {"formula": "Ba2Nb5O9", "space_group": "P4/mmm", "lattice_lengths_A": [4.168, 4.168, 12.203], "face": "(001)", "cells_in_the_ending": 1, "outer_planes_before_relaxing": "BaO, NbO₂ at 2.1 Å", "on_the_relaxed_bare_face": "each element's outermost atom lies at a depth of 0.0 Å for O, 0.1 Å for Ba and 1.9 Å for Nb", "note": "The lattice lengths are the unstrained crystal's, and the bare levels the strained film's.", "bare_work_function_eV": 1.99}, "fit": "1 cell of Ba₂Nb₅O₉(001) on 1 of Ni₃Se₂(10-11), with [010] along [1-10-1], in 17.6 Å² and 31 atoms; the film is strained by +1.1% and −0.1% in the plane and −0.2% along its normal", "values": {"work_of_separation_J_per_m2": 1.22, "shortest_distance_across_A": 3.35, "contact_potential_eV": -2.63}, "standard_errors": {}, "definitions": {"work_of_separation_J_per_m2": "The energy to part the interface into two relaxed slabs, with the film still strained.", "shortest_distance_across_A": "The shortest distance between an atom of the substrate and one of the film.", "contact_potential_eV": "The film's work function less the substrate's, on the bare faces that join."}, "search": ["the learned potential PET-MAD, with D3's dispersion, relaxed 32 placings of 2 pairs of endings, and has a work of separation of 1.42 J/m² for this one", "Ni₃Se₂ ends, before relaxing and in one cell of its face, in NiSe, Ni at 1.1 Å, NiSe at 2.1 Å", "Ba₂Nb₅O₉ ends, before relaxing and in one cell of its face, in BaO, NbO₂ at 2.1 Å"], "other_endings": ["in the same DFT with Ba₂Nb₅O₉ ending in NbO₂, Nb₂O at 2.1 Å, which ranks 0.19 J/m² behind: contact potential −1.48 eV and work of separation 1.02 J/m², with a bare work function of 3.15 eV for Ba₂Nb₅O₉ and Nb–Se nearest across (its joined cell's furthest atom, of Ni, moved 0.11 Å)"], "bonding": "shortest distance across 3.35 Å (Ba–Se, the film's atom first); contacts within 1.17 times their covalent radii and 0.7 Å of both atoms' shortest: Ba–Se 11.4 per nm² at 3.35–3.47 Å, Ba–Ni 17.1 per nm² at 3.70–3.83 Å", "structure": {"cell_A": [[4.19, 0.0, 0.0], [-0.048, 4.19, 0.0], [0.0, 0.0, 38.4]], "symbols": "Se Ni Ni Ni Se Se Ni Ni Ni Se Se Ni Ni Ni Se O O Nb Nb Nb O Nb O O Ba O Nb O O O Ba", "substrate_atoms": 15, "positions_from_the_learned_potential_A": [[0.95, 0.86, 7.35], [0.01, 2.94, 7.66], [3.05, 0.89, 8.5], [0.93, 4.16, 9.59], [2.98, 3.0, 9.62], [1.02, 1.04, 11.64], [4.1, 3.1, 11.67], [3.09, 0.99, 12.71], [0.95, 4.15, 13.76], [3.03, 3.06, 13.78], [1.09, 1.06, 15.82], [4.11, 3.1, 15.82], [3.2, 1.0, 16.96], [1.11, 4.04, 17.8], [3.19, 3.08, 18.08], [1.3, 0.72, 31.05], [3.37, 2.82, 31.04], [1.29, 2.82, 30.93], [1.31, 0.71, 28.99], [3.37, 2.81, 29.0], [3.4, 0.72, 28.89], [1.28, 2.82, 26.94], [1.3, 0.72, 26.83], [3.37, 2.81, 26.83], [3.39, 0.76, 24.9], [1.28, 2.79, 24.83], [1.26, 2.9, 22.82], [1.3, 0.71, 22.86], [3.37, 2.87, 22.87], [1.29, 2.71, 20.96], [3.37, 0.89, 20.69]], "relaxed_positions_A": [[0.95, 0.86, 7.35], [0.01, 2.94, 7.66], [3.05, 0.89, 8.5], [0.93, 4.16, 9.59], [2.98, 3.0, 9.62], [1.02, 1.04, 11.64], [4.1, 3.1, 11.67], [3.09, 0.99, 12.71], [0.95, 4.15, 13.75], [3.03, 3.07, 13.79], [1.1, 1.06, 15.82], [4.14, 3.09, 15.84], [3.21, 1.0, 16.96], [1.13, 4.05, 17.8], [3.21, 3.09, 18.06], [1.31, 0.75, 31.03], [3.38, 2.85, 31.03], [1.29, 2.86, 30.91], [1.31, 0.74, 28.98], [3.38, 2.85, 28.98], [3.41, 0.75, 28.88], [1.29, 2.85, 26.93], [1.31, 0.75, 26.82], [3.38, 2.85, 26.82], [3.4, 0.78, 24.85], [1.29, 2.84, 24.84], [1.28, 2.91, 22.81], [1.31, 0.76, 22.86], [3.38, 2.9, 22.86], [1.3, 2.77, 20.95], [3.39, 0.89, 20.75]], "largest_force_eV_per_A": 0.045}, "run_times": ["structure search with the learned potential PET-MAD and D3 (31 atoms): 93 s on 16 vCPUs (Intel Xeon).", "r²SCAN+rVV10 relaxation of a slab in our DFT code, 2 runs (15 to 31 atoms): 15 to 48 s each on 16 vCPUs (AMD EPYC).", "r²SCAN+rVV10 single point of a slab in our DFT code, 2 runs (15 to 31 atoms): 14 to 78 s each on 16 vCPUs (AMD EPYC, Intel Xeon).", "r²SCAN+rVV10 relaxation of a slab in our DFT code, 3 runs (16 to 31 atoms): 58 to 584 s each on 16 vCPUs (AMD EPYC).", "r²SCAN+rVV10 single point of a slab in our DFT code, 3 runs (16 to 31 atoms): 29 to 274 s each on 16 vCPUs (AMD EPYC, Intel Xeon)."]}